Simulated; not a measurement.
{"formula": "BaSn2S5", "space_group": "Pccn", "property": "relaxed structure and ground state", "method": {"name": "r²SCAN+rVV10", "program": "dft", "spin_orbit_shift_from": {"band gap": "r²SCAN+rVV10+SOC", "formation energy": "r²SCAN+rVV10+SOC"}, "in_general": "The crystal is relaxed with density functional theory in a plane-wave PAW code, using r²SCAN+rVV10, with spin. That is r²SCAN, a meta-GGA functional, with the nonlocal rVV10 term for dispersion forces. DFT starts from a learned potential's guess (PET-MAD or PET-OMat) where that lies near the starting structure, and from the starting structure too where the guess goes far. A few collinear magnetic orders are tried wherever a moment survives, and the relaxation keeps the starting symmetry unless such an order lowers it. All this is at 0 K, for perfectly ordered crystals, without zero-point energy, spin–orbit coupling or a Hubbard U."}, "values": {"volume_Å3_per_atom": 25.31, "density_g_per_cm3": 4.39, "formation_energy_eV_per_atom": -1.047, "cohesive_energy_eV_per_atom": 4.11, "band_gap_eV": 1.97, "least_direct_gap_eV": 2.04, "formation_energy_with_spin_orbit_eV_per_atom": -1.044, "band_gap_with_spin_orbit_eV": 1.97, "magnetic_order": "none"}, "structure": {"cell": {"a": 6.673, "b": 10.693, "c": 11.352}, "sites": [["Ba", "4c", 0.25, 0.25, 0.1979], ["Sn", "8e", 0.2463, 0.5597, 0.4716], ["S", "4d", 0.25, 0.75, 0.3438], ["S", "8e", 0.0499, 0.5287, 0.6505], ["S", "8e", 0.0708, 0.1357, 0.4364]], "relaxed_in": "r²SCAN+rVV10", "starting_structure": "a measured one from the Crystallography Open Database", "before_relaxation": {"space_group": "Pccn", "cell": {"a": 6.674, "b": 10.607, "c": 11.394}, "sites": [["Ba", "4c", 0.25, 0.25, 0.198], ["Sn", "8e", 0.2465, 0.5596, 0.4728], ["S", "4d", 0.25, 0.75, 0.3455], ["S", "8e", 0.0501, 0.5292, 0.6492], ["S", "8e", 0.0702, 0.1349, 0.4349]]}}, "measured": ["Measured at an unlisted temperature: a = 6.674 Å, b = 10.607 Å and c = 11.394 Å (Luo et al., Inorganic Chemistry, 2012; COD 4331672). The relaxed volume is 0.4% larger. In the measured cell, the relaxed fractional coordinates put every atom within 0.02 Å of its measured place."], "notes_on_the_results": {"notes": ["Relaxed BaSn₂S₅: space group Pccn, 32 atoms in the primitive cell, 25.31 Å³ per atom, 4.39 g/cm³", "Neighbours: Ba has 10 S at 3.20 to 3.54 Å. Sn has 5 S at 2.44 to 2.59 Å [SnS₅ trigonal bipyramid]. S1 has 2 Sn at 2.50 Å (109° apart) and 2 Ba at 3.37 Å. S2 has 2 Sn at 2.44 and 2.59 Å (91° apart) and 2 Ba at 3.31 and 3.54 Å. S3 has 2 Sn at 2.45 and 2.54 Å (95° apart) and 2 Ba at 3.20 and 3.43 Å. The shortest Sn–Sn distance is 3.58 Å.", "Formation energy: −1.047 eV per atom, from bcc Ba (space group Im-3m), grey Sn (space group Fd-3m) and orthorhombic S₈ (space group Fddd).", "Magnetism: no moments survive from a start with parallel spins.", "Band gap (r²SCAN+rVV10): 1.97 eV, indirect, from a point near k = (0, 0, 0.39) to Γ. At their nearest, the two edges' k-points lie 0.22 Å⁻¹ apart. The least direct gap is 2.04 eV, at Γ. Here k is in the reciprocal axes of the conventional cell.", "Band gap in r²SCAN+rVV10, with spin–orbit coupling: 1.97 eV, against 1.97 eV without it. With it the least direct gap is 2.04 eV.", "In r²SCAN+rVV10 the coupling raises the formation energy by 0.003 eV per atom, to −1.044."]}, "run_times": {"this_calculation": ["The learned potential PET-MAD, first guess at the structure, which DFT may not use (32 atoms): 12 s on 4 vCPUs (AMD EPYC).", "r²SCAN+rVV10 single point, 2 runs (32 atoms): 11 s (12 k-points, spin-polarised) and 14 s (54 k-points) on 16 vCPUs (AMD EPYC).", "r²SCAN+rVV10 single point (32 atoms, 12 k-points): 20 s on 4 vCPUs (AMD EPYC).", "r²SCAN+rVV10 relaxation (32 atoms, 12 k-points, 6 steps): 21 s on 16 vCPUs (AMD EPYC).", "r²SCAN+rVV10 single point with band energies, 3 runs (32 atoms, 12 k-points): from 13 s (bands at 7 k-points) to 31 s (bands at 48 k-points) on 16 vCPUs (AMD EPYC), summing to 60 s.", "r²SCAN+rVV10+SOC single point with band energies (32 atoms, 12 k-points, bands at 12 k-points): 32 s on 16 vCPUs (AMD EPYC).", "Together these used 39 vCPU-minutes."]}}